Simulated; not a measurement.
{"fragment": "H", "formula": "H", "covered_by": "hfac*, 3 in the cell, or 1.9 a nm²", "abbreviations": {"hfac": "hexafluoroacetylacetonate, C5HO2F6"}, "face": "Ru(0001)", "about": "Part of a network of reactions for the thermal atomic layer deposition of Ru on itself. The slab was cut from the crystal at rev-vdW-DF2's lattice (a = 2.711, c = 4.276 Å), and is 6.4 Å thick, with its lowest 50% of atoms held. In rev-vdW-DF2's tests of this slab with Cl, CO and an adatom, a finer k-mesh than the energies' moved an energy of adsorption by up to 0.01 eV (0.5%), a wider cell (where the site was the same) by 0.01 eV (0.6%), and more held layers by 0.07 eV (3.3%), where the percentages are of those energies' mean size.", "method": "Plane-wave PAW DFT in our DFT code. rev-vdW-DF2 made the structures and vibrations, from starts that learned potentials proposed, and r²SCAN+rVV10, optB88-vdW and RPBE are single points on those structures. optB88-vdW is close kin to rev-vdW-DF2, so their agreement shows little. RPBE has no dispersion, so it binds large fragments too weakly, to the slab and to each other. A star marks what is adsorbed. Energies are electronic, with no zero-point energy unless they say so. PET-MAD ran with D3 dispersion. The slab is Ru100, with its lowest 50 atoms held, in a cell of 1.59 nm² by 25 Å, with a dipole correction. Its k-mesh is 2×2 shifted for structures and 3×3 shifted for energies, which are extrapolated from a Gaussian smearing of 0.2 eV. Each energy had a search for lower electronic states. rev-vdW-DF2's also tested for a magnet, and the other methods have spin only where it found one. In a bond or a structure the slab's atoms are marked (s) and the layer's (l), and z is from the slab's highest atom under the layer alone. Atoms count as bonded within 1.22 times the sum of their covalent radii plus 0.1 Å, and hollows of different stacking aren't told apart. Wavenumbers are with the slab held still, so by the reduced mass the stretch of a bond to one of its atoms is too low, by up to about half where that atom is much the lighter. The layer is held still too, so the stretch of a heavy atom's bond to one of its light atoms can be several times too low. The layer's copies are spectators, and whatever the equation names is added to them. Every structure has that same count, which stay whole on the slab but are arranged anew, and its energy is taken against the layer alone, as its own search arranged it, which needn't be the lowest way. What is added can squeeze the spectators into the rest of a small cell, which can cost more than on a wide face at this coverage. Only a metal atom that is added, bare or in a complex, may bond to spectators, and not if one of its ligands is their like. Any other bond to one counts as another species, and so as another step. Whether such a layer would form, or last at a process's temperature, isn't tested here.", "the_layer_alone_in_rev-vdW-DF2": {"copies_by_their_bonds": {"C to 1 Ru (×3); O to 2 Ru (×2)": 1, "C to 1 Ru (×2); C to 2 Ru; O to 2 Ru (×2)": 1, "C to 1 Ru (×3); O to 1 Ru; O to 2 Ru": 1}}, "known_errors": ["Against 9 binding energies of H, O and small molecules on Ru, Rh and Ir, derived from measurements, the mean absolute error was 0.33 eV (29% of the mean size) in rev-vdW-DF2, 0.49 (43%) in r²SCAN+rVV10, 0.33 (29%) in optB88-vdW and 0.29 (25%) in RPBE. In rev-vdW-DF2, all of them were too strong. RPBE's error is mostly that of NH₃ and two alkanes, which it binds too weakly or not at all. In rev-vdW-DF2, 7 differences between them of over 0.2 eV (0.61 on average) were 25% off, and 100% had the right sign. So rev-vdW-DF2 missed our pass mark (0.2 eV and 25%, with differences under 50% off and 85% right in sign). Trends between faces are barely tested. No measured case had a halogen, a precursor or a large ligand, or was on Mo or a compound.", "That check is of clean faces. Among spectators only two values were checked, water's binding among O on Ru and CO's barrier to burning among O on Rh (with 0.44 of a layer, against the measured 0.5), and the mean absolute error was 0.18 eV (20% of the mean size) in rev-vdW-DF2, 0.33 (37%) in r²SCAN+rVV10, 0.18 (21%) in optB88-vdW and 0.27 (30%) in RPBE. These are too few for a pass.", "A lower arrangement may exist. A fragment that is no step's reactant has seldom had such a start.", "Of 161 random states and tops on covered faces, a search twice as long from another seed found one lower by over 0.1 eV for 29 (18%), by 1.12 eV at most, and only a higher one for 25. It found one for 1 of the 2 that had none.", "In 14 random cases with no spin in the narrower cells, VASP's r²SCAN+rVV10 gave the saddles' heights over their two ends within 0.008 eV of this program's on average (1.0% of their mean size), and 0.04 eV at worst."], "search": "The learned potential PET-MAD relaxed 73 starts, and then 32 changes to the lowest. Some were set aside, as it bonded to a spectator (6 starts); a spectator broke up (4 starts). Another learned potential relaxed the lowest again. DFT relaxed 4 of the proposed structures.", "reaction": "0.5 H2(g) → H*", "its_energy_eV": {"covered": {"rev-vdW-DF2": -0.7, "r²SCAN+rVV10": -0.79, "optB88-vdW": -0.6, "RPBE": -0.58, "range": "0.21 eV, 31% of their mean size (0.19 eV without RPBE)", "signs": "agree"}, "clean": {"rev-vdW-DF2": -0.62, "r²SCAN+rVV10": -0.73, "optB88-vdW": -0.56, "RPBE": -0.47}}, "rise_from_the_clean_face_eV": {"rev-vdW-DF2": -0.08, "r²SCAN+rVV10": -0.06, "optB88-vdW": -0.04, "RPBE": -0.11, "range": "0.07 eV, of values near zero (0.04 eV without RPBE)", "signs": "agree"}, "in_rev-vdW-DF2": {"bonded": "H to 3 Ru", "bonded_on_the_clean_face": "H to 3 Ru", "bonds_to_the_slab_Å": {"H1–Ru(s)": [1.9, 1.9, 1.91]}, "bader_charge_e": -0.23, "work_function_eV": {"the_layer_alone": 5.71, "with_it": 5.7}, "wavenumbers_cm-1": "719 733 1110", "to_the_nearest_spectators_Å": ["H1–F(l) 3.18", "H1–F(l) 3.18", "H1–F(l) 3.19"], "structure_Å": "H1 0.00 0.00 0.91; Ru(s) -1.36 -0.76 -0.17; Ru(s) 1.34 -0.81 -0.18; Ru(s) 0.03 1.55 -0.17; F(l) 0.90 -2.16 3.06; F(l) -2.32 0.30 3.07; F(l) 1.43 1.87 3.07"}, "notes": ["Some of the clean face's values are from a cell of another width."], "run_times": ["a search for a fragment's layers with the learned potential PET-MAD (212 atoms): 6,185 s on 16 vCPUs (AMD EPYC).", "anneals by molecular dynamics, and relaxations with a learned potential, and not DFT (142 atoms): 141 s on one shared H100.", "relaxations with a learned potential, and not DFT, 2 runs (142 to 143 atoms): 2 s each on one shared H100.", "rev-vdW-DF2 relaxation of a slab in our DFT code, 8 runs (142 to 143 atoms): 218 to 549 s each on 16 vCPUs (AMD EPYC, Intel Xeon).", "a run of our DFT code that needed more memory, 3 runs (142 to 143 atoms): 402 to 1,788 s each on 16 vCPUs (AMD EPYC, Intel Xeon).", "rev-vdW-DF2 single point on a slab in our DFT code, with a search for lower electronic states, 3 runs (142 to 143 atoms): 450 to 527 s each on 32 vCPUs (AMD EPYC).", "a search for a fragment's poses with the learned potential PET-MAD (101 atoms): 45 s on 16 vCPUs (AMD EPYC).", "a search for a fragment's poses among spectators with the learned potential PET-MAD (143 atoms): 371 s on 16 vCPUs (AMD EPYC).", "r²SCAN+rVV10 single point on a slab in our DFT code, with a search for lower electronic states, 2 runs (142 to 143 atoms): 469 to 730 s each on 16 vCPUs (AMD EPYC, Intel Xeon).", "optB88-vdW single point on a slab in our DFT code, with a search for lower electronic states, 2 runs (142 to 143 atoms): 246 to 379 s each on 16 vCPUs (Intel Xeon).", "RPBE single point on a slab in our DFT code, with a search for lower electronic states, 2 runs (142 to 143 atoms): 92 to 310 s each on 16 vCPUs (AMD EPYC, Intel Xeon).", "rev-vdW-DF2 single point on a slab in our DFT code, with a search for lower electronic states (142 atoms): 82 s on 16 vCPUs (AMD EPYC).", "rev-vdW-DF2 force constants of an adsorbate by finite differences in our DFT code (143 atoms): 394 s on 16 vCPUs (Intel Xeon)."]}